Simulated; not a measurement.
{"kind": "the pinning of a ferroelectric domain wall by a point defect", "material": "HfO₂", "phase": "the polar orthorhombic phase (Pca2₁), with its long axis a, its polar and spacer layers of oxygen stacked along b, and its polar axis c. Its non-polar parent is taken as the cubic fluorite", "condition": "on its own relaxed lattice", "wall": "180° wall on (100), with the tetragonal pattern kept and the polar layers in register", "domains": "B is A under the operation (−a,b,−c) about a cation's site of the cubic fluorite. The tetragonal pattern is the oxygen columns' alternating shift along a.", "route": "As the wall moves, each oxygen stays within its own tetrahedron of cations.", "defect": "N in place of O, with a charge of −1", "site": "at (0.25, 0.25, 0.25) of the non-polar parent's cell. The oxygen's site has 4 cation neighbours in A and 4 in B", "method": "Plane-wave PAW DFT at 0 K, with no applied field and no zero-point energy, in our DFT code, whose builds are named with the runs below. The main method is r²SCAN+rVV10, on whose forces the structures were relaxed. The periodic cell has 192 sites and two walls, and is 42 Å long. Its vectors are held at the clean cell's, midway through a step. The defect repeats every 7.1 Å along the wall, one to 51 Å², and every energy is for that area. A uniform background balances its charge, with no correction. Its images make a charged sheet, whose field can attract a wall that is more polarisable than a domain. One wall was put at 6 places, 2.6 Å apart. At each, the defect began on its own site, wherever the switching had carried that, and its diffusion wasn't searched. Deep in a domain the defect lies 10.5 Å or more from either wall. Each time DFT relaxed it, the learned potential PET-MAD then relaxed 11 shaken copies, and DFT tried the lowest other forms that it found, and those from the wall's other places, if any. PET-MAD also relaxed up to 12 starts each time with one nearby oxygen moved by about 1 Å. DFT tried up to three low forms from those, and any like forms from the other places, short of a hop, which lowered none of the structures. A wall's stated distance leaves out any slide or lean of under a fifth of a step. At its lowest place, the host's moves and any empty site count from a clean cell whose wall lies only about there, which can shift them by 0.1 Å or more. A climbing elastic band joins each place to the next. It began on the clean wall's path, and on another too where PET-MAD found a lower one from other orders of the moving rows. The values in r²SCAN, PBEsol, LDA and HSE06 are single points on the main method's structures, stretched to each one's own lattice, which tend to agree better than separate relaxations would. Our DFT code's energies are on a shifted 2×2×1 k-mesh, at a cutoff of 540 eV (510 in HSE06). Its search for lower electronic states was on for each of those points, which were closed shells, without spin.", "numerical_checks": "For 55 cases in AlN, GaN and ZnO, a cell of 1.5 or 2 times the area, with longer columns, changed 54 bindings by 0.012 eV on average (7% of their mean size, and 0.15 eV at most, though some under 0.04 eV rose by half or more), and one by 0.22 eV, or 46% (GaN's N vacancy with a charge of +3, which took another form in the wider cell). But the barrier through the defect, less the clean wall's, fell in 46 of the 47 that have one, on average by about 100% of its mean size, and in nine enough to change its sign. For three defects in PbTiO₃, at 2.25 times the area, those two changes were 27% and 87%. For six at HfO₂'s Pbca wall, at twice the area, they were 7% and 104%, and for a charged vacancy the second changed sign. At another of HfO₂'s (010) walls three bindings fell by 8 to 38%, most for a charged vacancy that had held the wall partway through a step. So barriers, and such bindings, hold only for the cell that is named. Other walls of fluorites, and the niobates, hadn't been compared so. In 16 cases VASP's bindings on the same structures differed by 4% on average. Three times as many shaken copies changed none of 15 defects in AlN, HfO₂ and PbTiO₃ by over 1 meV, but shakes can miss a lower form altogether. Only fluorites can have had such starts, and the method says if they did. ", "series": ["The 180° wall on (100), with the tetragonal pattern kept and the polar layers in register, moving so that each oxygen stays within its own tetrahedron of cations, in HfO₂, on its own relaxed lattice, with a defect at (0.25, 0.25, 0.25) of the non-polar parent's cell, in a supercell of 192 sites, changing the defect", "The 180° wall on (100), with the tetragonal pattern kept and the polar layers in register, moving so that each oxygen stays within its own tetrahedron of cations, with N in place of O, with a charge of −1, at (0.25, 0.25, 0.25) of the non-polar parent's cell, in a supercell of 192 sites, changing the crystal"], "lab_check": "No measured wall energy, barrier or binding energy was found for HfO₂ or ZrO₂, so these values are unchecked. Of the first twelve 180° walls calculated in Hf₀.₅Zr₀.₅O₂, the main method's lowest is the one that is locally Pbca, which is the one that has been imaged (PMC8814215). That is a weak test, since earlier calculations agree. A preprint's line scans find more La at two of HfO₂'s walls than in the domains (arXiv:2603.15041), and our mark, set beforehand, was that La paired with a vacancy binds by over 0.05 eV at more than half of the walls. It does so at four of the six that were calculated, one of them by only 0.07 eV, and the other two give no binding, since the vacancy hops. That too is weak, as it tests only a sign, and our rule for telling a hop was settled after those runs.", "doubts": ["A free wall's step shifts one domain by 0.7 Å against the other. The fixed cell hinders that, which favours places midway through a step.", "Some of these results are doubtful; see the notes after them."], "frame": "The wall lies in the xy plane, with the domain A above it and B below, and a step moves it upwards, so that B grows. From the non-polar parent, A's cations are shifted against its anions towards +x, and B's towards −x, and at a 90° wall both towards +z as well. A row is a line of atoms along x.", "meanings": "The binding energy is how far the lowest of the wall's places lies below the defect deep in the domain that it prefers. It's about zero or negative for a defect that repels the wall. It's counted from the named site, and another may be far lower even in a domain. The highest climb is the largest rise from any place to a later one as the wall passes, where steps beyond those calculated are taken to have the clean barrier.", "binding_energy_eV": {"r²SCAN+rVV10": 0.103, "r²SCAN": 0.093, "PBEsol": 0.089, "LDA": 0.099, "HSE06": 0.085}, "energy_deep_in_B_less_that_deep_in_A_eV": {"r²SCAN+rVV10": 0.006, "r²SCAN": 0.006, "PBEsol": 0.006, "LDA": 0.005, "HSE06": 0.005}, "clean_wall's_barrier_eV": {"r²SCAN+rVV10": 0.308, "r²SCAN": 0.321, "PBEsol": 0.321, "LDA": 0.316, "HSE06": 0.337}, "barrier_of_the_step_through_the_defect_upwards_and_downwards_eV": {"r²SCAN+rVV10": [0.361, 0.349], "r²SCAN": [0.363, 0.359], "PBEsol": [0.373, 0.363], "LDA": [0.382, 0.364], "HSE06": [0.374, 0.376]}, "highest_climb_to_pass_the_defect_upwards_and_downwards_eV": {"r²SCAN+rVV10": [0.454, 0.411], "r²SCAN": [0.46, 0.414], "PBEsol": [0.452, 0.41], "LDA": [0.454, 0.415], "HSE06": [0.464, 0.422]}, "agreement": "The methods agree on the sign of the defect's binding energy to the wall, and span 17% of the largest value. The methods agree on the sign of the barrier of the step through the defect, as the mean of its two directions, less the clean wall's, and span 33% of the largest value. The methods agree on the sign of the highest climb to pass the defect, in the harder direction, less the clean wall's barrier, and span 13% of the largest value.", "as_the_wall_passes": {"states": ["defect deep in A", "wall 5.3 Å below the defect", "top of band 1", "wall 2.6 Å below the defect", "top of band 2", "wall 0.0 Å below the defect", "top of band 3", "wall 2.6 Å above the defect", "top of band 4", "wall 5.2 Å above the defect", "top of band 5", "wall 7.8 Å above the defect", "defect deep in B"], "energies_eV": {"r²SCAN+rVV10": [0.0, -0.019, 0.253, -0.103, 0.181, -0.015, 0.346, -0.003, 0.352, -0.001, 0.311, 0.01, 0.006], "r²SCAN": [0.0, -0.015, 0.27, -0.093, 0.198, -0.006, 0.357, -0.002, 0.367, 0.0, 0.325, 0.011, 0.006], "PBEsol": [0.0, -0.014, 0.273, -0.089, 0.202, -0.016, 0.357, -0.007, 0.362, -0.004, 0.322, 0.008, 0.006], "LDA": [0.0, -0.017, 0.265, -0.099, 0.194, -0.028, 0.354, -0.01, 0.355, -0.007, 0.316, 0.007, 0.005], "HSE06": [0.0, -0.012, 0.29, -0.085, 0.218, -0.002, 0.372, -0.003, 0.38, -0.001, 0.339, 0.009, 0.005]}}, "in_r²SCAN+rVV10": {"clean_wall_energy_mJ_per_m2": 276, "single_domain": {"lattice_Å": {"a": 5.231, "b": 5.018, "c": 5.043}, "change_of_polarisation_as_the_wall_passes_by_Berry_phases_µC_per_cm2": 108.0}, "deep_in_A": {"N in place of O": {"distances_to_the_nearest_counter_ions_Å": [2.07, 2.1, 2.15, 2.16], "Bader_charge": -1.74}, "furthest_move_of_a_host_atom": "Hf, by 0.07 Å"}, "deep_in_B": {"N in place of O": {"distances_to_the_nearest_counter_ions_Å": [2.07, 2.1, 2.15, 2.16], "Bader_charge": -1.73}, "furthest_move_of_a_host_atom": "Hf, by 0.07 Å"}, "at_the_lowest_of_the_wall's_places": {"N in place of O": {"distances_to_the_nearest_counter_ions_Å": [2.06, 2.09, 2.17, 2.2], "Bader_charge": -1.75}, "furthest_move_of_a_host_atom": "O, by 0.08 Å"}}, "from_the_last_filled_level_to_the_first_empty_one_on_the_k-mesh_deep_in_A_deep_in_B_and_at_the_lowest_place_eV": {"about": "The charged sheet bends the bands across this cell, which can narrow these by 1 eV or more, and in a squat cell its images can widen them. So they're neither the crystal's gap nor a lone defect's level.", "r²SCAN+rVV10": [3.63, 3.65, 3.71], "HSE06": [4.59, 4.62, 4.68], "with_the_walls_and_no_defect": {"r²SCAN+rVV10": 4.85, "HSE06": 6.02}}, "structure_in_r²SCAN+rVV10": {"about": "The atoms within 3.9 Å of the defect at the lowest of the wall's places, in Å from it.", "atoms": ["N 0.000 0.000 0.000", "Hf 1.247 -0.951 -1.332", "Hf -1.255 1.318 -1.022", "Hf -1.225 -0.929 1.525", "Hf 1.256 1.360 1.194", "O -2.563 0.025 0.212", "O -0.488 2.444 0.663", "O 2.574 0.027 0.199", "O -0.181 0.206 -2.687", "O 0.015 0.456 2.667", "O -0.526 -2.667 0.698", "O -0.112 -2.353 -2.053", "O 2.120 2.448 -0.442", "O 2.093 -2.574 -0.425", "O -0.104 2.661 -2.049", "O 2.360 0.478 -2.413", "O 1.994 -1.923 2.137", "O -2.678 0.464 -2.412", "O -2.499 0.449 2.802", "O 2.539 0.437 2.811", "O -2.951 2.443 -0.425", "O -0.528 -1.916 3.327"]}, "notes_on_the_results": {"doubts": ["The clean barrier in this cell is 12% below that of the same wall in its narrowest cell, for equal areas."]}, "run_times": ["r²SCAN+rVV10 relaxation of the unit cell in our DFT code, with starts or steps proposed by the learned potential PET-MAD, and its Berry phases (12 atoms): 73 s on 8 vCPUs (AMD EPYC).", "r²SCAN+rVV10 relaxations and elastic bands of a clean wall in our DFT code, with starts or steps proposed by the learned potential PET-MAD (96 atoms): 3,454 s on 8 vCPUs (AMD EPYC).", "r²SCAN+rVV10 single points in our DFT code, with a search for lower electronic states (96 atoms): 697 s on 8 vCPUs (AMD EPYC).", "r²SCAN+rVV10 relaxations and elastic bands of the clean wall in the defect's cell, in our DFT code, with starts or steps proposed by the learned potential PET-MAD (192 atoms): 2,606 s on 32 vCPUs (AMD EPYC).", "r²SCAN+rVV10 relaxations of the defect with the wall at one place, in our DFT code, with starts or steps proposed by the learned potential PET-MAD, 8 runs (192 atoms): 293 to 857 s each on 16 vCPUs (AMD EPYC, Intel Xeon).", "r²SCAN+rVV10 relaxations in our DFT code, where the defect's forms at the wall's places differed, from each other's: 9 s on 16 vCPUs (Intel Xeon).", "a search by the learned potential PET-MAD for forms of the defect with one anion moved far, and r²SCAN+rVV10 relaxations in our DFT code of any low ones, 8 runs: 96 to 317 s each on 16 vCPUs (AMD EPYC, Intel Xeon).", "r²SCAN+rVV10 elastic bands of one step of the wall, in our DFT code, with starts or steps proposed by the learned potential PET-MAD, 5 runs (192 atoms): 1,565 to 3,645 s each on 16 vCPUs (AMD EPYC, Intel Xeon).", "r²SCAN+rVV10 single points in our DFT code, with a search for lower electronic states, 2 runs (192 atoms): 1,169 to 2,471 s each on 16 vCPUs (AMD EPYC).", "r²SCAN relaxation of the unit cell in our DFT code, with starts or steps proposed by the learned potential PET-MAD, and its Berry phases (12 atoms): 61 s on 8 vCPUs (AMD EPYC).", "r²SCAN single points in our DFT code, with a search for lower electronic states, 2 runs (192 atoms): 1,146 to 3,110 s each on 16 vCPUs (AMD EPYC, Intel Xeon).", "PBEsol relaxation of the unit cell in our DFT code, with starts or steps proposed by the learned potential PET-MAD, and its Berry phases (12 atoms): 63 s on 8 vCPUs (AMD EPYC).", "PBEsol single points in our DFT code, with a search for lower electronic states, 2 runs (192 atoms): 296 to 1,206 s each on 16 vCPUs (AMD EPYC).", "LDA relaxation of the unit cell in our DFT code, with starts or steps proposed by the learned potential PET-MAD, and its Berry phases (12 atoms): 55 s on 8 vCPUs (AMD EPYC).", "LDA single points in our DFT code, with a search for lower electronic states, 2 runs (192 atoms): 282 to 827 s each on 16 vCPUs (AMD EPYC).", "HSE06 relaxation of the unit cell in our DFT code, with starts or steps proposed by the learned potential PET-MAD (12 atoms): 63 s on 8 vCPUs (AMD EPYC).", "HSE06 single points in our DFT code, with a search for lower electronic states (192 atoms): 195 s on one H100.", "HSE06 single points in our DFT code, with a search for lower electronic states (192 atoms): 11,681 s on 32 vCPUs (Intel Xeon)."]}